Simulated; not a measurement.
{"formula": "H5IO6", "space_group": "P2_1/c", "property": "orbital make-up of the electronic states", "method": {"name": "r²SCAN+rVV10, with Löwdin's projections of the states", "program": "our DFT code", "known_error": "In our tests on 61 crystals, our DFT code and VASP agreed within 0.05 eV on a centre and 1 point on a share nine times in ten, but another choice of orbitals often changes a share by 10 to 60% of itself, and typically moves a centre by 0.1 eV, or by 0.3 for an early metal's d and 0.7 for a metal's p."}, "notes": ["Our DFT code projects the states on free atoms' orbitals, made orthogonal by Löwdin's method, and our own script averages over energy, so counts and shares are approximate.", "A shell's centre is the mean energy of the middle 80% of its filled states, over all its element's atoms, and its marks are the means around their 10% and 90% points. Its count includes its share of the bonds, so a formally empty shell has one too.", "What a shell has below the lowest energy that is counted, as in the 2s bands of N, O and F, is left out, so its count can be short.", "Energies are from the valence-band top, and states are counted down to −12 eV. A shell may have gaps between its marks, so its centre is a mean and needn't be a level. Weight in a distant band can pull a mark far out, and the centre too.", "The shares of the highest filled and the lowest empty state are means over any states that are degenerate with them. Those within 0.3 eV can differ, since a flatter band nearby can outweigh that state.", "These states are calculated without spin–orbit coupling, which would split I 5p.", "The remaining notes are on the crystal's structure and ground state.", "In a crystal of molecules, the gap in r²SCAN+rVV10 was typically 35 to 45% narrower than by G₀W₀ in our tests."], "caution": "Some of these results are doubtful; see the notes after them.", "values": {"filled_shells": {"H 1s": {"electrons_per_atom": 0.3, "centre_eV": -6.3, "lower_mark_eV": -9.8, "upper_mark_eV": -3.3}, "I 5p": {"electrons_per_atom": 1.6, "centre_eV": -6.6, "lower_mark_eV": -7.7, "upper_mark_eV": -3.5}, "O 2p": {"electrons_per_atom": 4.9, "centre_eV": -2.59, "lower_mark_eV": -7.0, "upper_mark_eV": -0.4}}, "shares_within_0.3_eV_of_the_valence_band_top_percent": {"O 2p": 98, "the rest": 1}, "shares_within_0.3_eV_of_the_conduction_band_bottom_percent": {"O 2p": 49, "H 1s": 11, "the rest": 40}, "shares_of_the_highest_filled_state_percent": {"O 2p": 99, "the rest": 1}, "shares_of_the_lowest_empty_state_percent": {"O 2p": 46, "H 1s": 13, "the rest": 41}}, "structure": {"cell": {"a": 4.888, "b": 18.227, "c": 5.556, "beta": 120.21}, "sites": [["H", "4e", 0.0106, 0.2401, 0.2315], ["H", "4e", 0.1459, 0.0583, 0.1446], ["H", "4e", 0.3428, 0.4998, 0.157], ["H", "4e", 0.3987, 0.1338, 0.8755], ["H", "4e", 0.4546, 0.6907, 0.0174], ["I", "4e", 0.139, 0.6211, 0.1661], ["O", "4e", 0.0824, 0.5655, 0.4257], ["O", "4e", 0.1356, 0.1977, 0.345], ["O", "4e", 0.1945, 0.0804, 0.6337], ["O", "4e", 0.2248, 0.6808, 0.9283], ["O", "4e", 0.4372, 0.5504, 0.1877], ["O", "4e", 0.4776, 0.6698, 0.4663]], "relaxed_in": "r²SCAN+rVV10", "starting_structure": "a measured one from the Crystallography Open Database"}, "ground_state": {"method": "r²SCAN+rVV10", "program": "our DFT code", "energy_above_hull_meV_per_atom": 35, "magnetic_order": "none"}, "notes_on_the_results": {"notes": ["The rest of the states lies in shells that aren't named, such as most elements' outer s, or in no orbital, as between the atoms. At the conduction-band bottom it is so large that the named shells are a poor description."]}, "run_times": {"this_property": ["Our DFT code, r²SCAN+rVV10 single point with density of states (48 atoms, 90 k-points, 468-point k-mesh for the density of states): 80 s on 16 vCPUs (AMD EPYC)."]}}